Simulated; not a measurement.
{"formula": "ScNiRhCu", "space_group": "Pmmm", "property": "optical response and colour of a metal", "method": {"name": "r²SCAN", "program": "dft", "known_error": "In our tests on 21 metals, its reflectance near 633 nm missed the measured one by 4 percentage points in the median, but by 19 to 28 in copper, TiN and AuAl₂, and in an earlier test by 38 in VN."}, "notes": ["The spectrum is that of independent particles, without local fields or spin–orbit coupling. The free electrons' damping isn't calculated, but taken as 0.1 eV. The transitions between bands are smeared by 0.1 eV, and their lifetimes, which would smooth peaks and dips, are left out.", "A reflectance is a flat surface's at normal incidence, and the colour is that of its mirror reflection in daylight. They and ε are means over polarisations. The film is free-standing and has that mean ε, and the sunlight is AM1.5G. The sphere is far smaller than the wavelength, and a value for a range is a mean over photon energy.", "r²SCAN puts the filled d bands of Cu too high, so any transitions from them begin too low, in a true metal by some tenths of an eV.", "The lowest plasmon is taken as the first energy at which ε₁ rises through zero with an ε₂ under 2, or under 5 if that zero is sharp. The strongest peak of energy loss can lie far higher. Over 8 eV ε₁ often grazes zero, so the plasmon can be many eV wide, and another zero could have counted. Its energy hasn't been tested against measurement."], "values": {"unscreened_plasma_energy_of_free_electrons_eV": 4.27, "least_unscreened_plasma_energy_over_polarisations_eV": 3.78, "polarisation_of_plasmon_and_onset": "along c", "lowest_plasmon_eV": 11.97, "interband_onset_eV": null, "reflectance_percent": {"450 nm": 62, "550 nm": 61, "633 nm": 57, "650 nm": 57}, "permittivity_at_633_nm": {"ε1": 9.6, "ε2": 31}, "interband_ε2": {"0.5 eV": 36, "0.75 eV": 20, "1 eV": 23, "1.25 eV": 16, "1.5 eV": 22, "2 eV": 31, "3 eV": 16, "5 eV": 7.8}, "colour_CIELAB": {"L*": 82, "a*": -3, "b*": -1, "C*": 3}, "sunlight_absorbed_by_an_opaque_piece_percent": 42, "daylight_through_a_10_nm_film_percent": 12, "width_of_hyperbolic_range_eV": 0.0, "absorption_of_a_small_sphere_in_water_um2_per_um3": {"400 to 700 nm": 10, "700 to 1350 nm": 4.0}, "mean_interband_ε2_from_800_to_2500_nm": 21}, "structure": {"cell": {"a": 3.638, "b": 3.81, "c": 3.91}, "sites": [["Sc", "1a", 0, 0, 0], ["Ni", "1d", 0.5, 0, 0.5], ["Rh", "1f", 0.5, 0.5, 0], ["Cu", "1g", 0, 0.5, 0.5]], "relaxed_in": "r²SCAN", "starting_structure": "a calculated one from the Alexandria database"}, "ground_state": {"method": "r²SCAN", "program": "dft", "energy_above_hull_meV_per_atom": 56, "magnetic_order": "none"}, "notes_on_the_results": {"notes": ["The free electrons' plasma energy is 4.27 eV (3.8 along a, 4.3 along b and 4.7 along c). The plasmon is given for light polarised along c, where the crystal conducts best. That polarisation's ε₁ first rises through zero at 0.84 eV, but with an ε₂ of 22 that is too damped to count as a plasmon. The lowest zero that is sharp, or has little loss, is the plasmon at 11.97 eV.", "Up to 8 eV, the mean ε₂ of the transitions between bands has a local peak of 35 at 2.2 eV. For light polarised along c, the ε₂ of the transitions between bands is already over 1 at 0.3 eV, the lowest energy that is looked at, so no onset is given. A clear window, in which it stays under 1 just above the plasmon, is looked for only where the plasmon lies under 5 eV.", "At 633 nm, depending on the polarisation, it reflects 60% along a, 52% along b and 58% along c, a contrast of 8 points.", "The absorption of a small sphere of it in water has no strong, clear peak between 0.5 and 5 eV, but rises to 69 μm² per μm³ by 5 eV. The sphere's plasmon needs ε₁ near −3.5 and a small ε₂.", "From 0.74 eV to 1.28 eV, ε₁ is negative for one polarisation and positive for another, and that is the widest of several such stretches. But to count as hyperbolic it has to be larger in size than ε₂ in both, and no such range is 0.05 eV wide. Within that stretch it comes nearest at 0.81 eV, where ε is 6.5 + 14i along a, −15 + 32i along b and −3.5 + 22i along c."]}, "run_times": {"this_property": ["r²SCAN single point with independent-particle optics (4 atoms, 1,024 k-points, 66 bands, k·p interpolation between the k-points): 62 s on 4 vCPUs (AMD EPYC)."]}}